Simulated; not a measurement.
{"formula": "TiPt", "space_group": "Pnma", "property": "Bader charges", "method": {"name": "r²SCAN, with Bader's analysis of the density", "program": "our DFT code", "known_error": "In our tests on over 100 crystals, our DFT code's and VASP's mean charges of an element differed by 0.01 e in the median, and by about 0.3 e at most, in perchlorates, where our DFT code's match a calculation with all the electrons."}, "notes": ["A Bader charge is not an oxidation state: in a salt it's usually smaller, and in an alloy it also counts how the atoms share the space.", "Our own script averages the atoms' charges, and gives any maximum of the density on a bond between two like atoms of a non-metal or metalloid to those atoms.", "Electrons between the atoms, as in an electride, count as an atom's unless the density has a maximum there.", "The values leave out spin–orbit coupling."], "values": {"mean_charges_e": {"Ti": 1.58, "Pt": -1.58}, "mean_basin_volumes_Å3": {"Ti": 9.7, "Pt": 22.6}}, "structure": {"cell": {"a": 5.718, "b": 4.289, "c": 5.265}, "sites": [["Ti", "4c", 0.1667, 0.25, 0.1397], ["Pt", "4c", 0.0466, 0.25, 0.6647]], "relaxed_in": "r²SCAN", "starting_structure": "a calculated one from the Open Quantum Materials Database"}, "ground_state": {"method": "r²SCAN", "program": "our DFT code", "energy_above_hull_meV_per_atom": 0, "magnetic_order": "none"}, "run_times": {"this_property": ["Our DFT code, r²SCAN single point with Bader charges (8 atoms, 672 k-points): 48 s on 4 vCPUs (Intel Xeon)."]}}